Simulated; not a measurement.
{"formula": "Cs5AuBi2", "space_group": "R-3m", "property": "effective masses", "method": {"name": "r²SCAN+rVV10 without spin–orbit coupling or phonons, as the bare bands' conductivity masses, averaged over each edge's carriers at 300 K", "program": "The DFT code and BoltzTraP2 26.3.1", "known_error": "Without spin–orbit coupling, masses in compounds of Tl, Pb, Bi, Po or At can be far off, and in our tests on two lead chalcogenides were about four times the measured ones or more."}, "notes": ["A carrier's mass is the harmonic mean over directions.", "The distance to the next band is the least at one k-point, among the states within 0.1 eV of the edge.", "Spin–orbit coupling on its heavy atoms can change the masses markedly.", "Coordinates of k are in the reciprocal axes of the conventional cell.", "The remaining notes are on the crystal's structure and ground state.", "Without spin–orbit coupling, the gap in r²SCAN+rVV10 of a compound of Pb, Bi or Po can be far wider than the real one, as it is in PbTe and Bi₂Te₃.", "With spin–orbit coupling a gap in r²SCAN+rVV10 is usually too narrow, so it needn't be nearer the real one than the gap without."], "structure": {"cell": {"a": 6.472, "c": 30.444}, "sites": [["Cs", "3a", 0, 0, 0], ["Cs", "6c", 0, 0, 0.1402], ["Cs", "6c", 0, 0, 0.2841], ["Au", "3b", 0, 0, 0.5], ["Bi", "6c", 0, 0, 0.4103]], "relaxed_in": "r²SCAN+rVV10", "starting_structure": "a calculated one from the Alexandria database"}, "values": {"electron_mass_mₑ": 0.21, "electron_masses_by_direction_mₑ": {"in the ab plane": 0.22, "along c": 0.2}, "electron_density_of_states_mass_mₑ": 0.2, "effective_density_of_conduction_states_at_300_K_per_cm3": 2.3e+18, "conduction_bottom_at": "Γ", "distance_to_the_next_conduction_band_eV": 0.63, "hole_mass_mₑ": 0.89, "hole_masses_by_direction_mₑ": {"in the ab plane": 0.96, "along c": 0.79}, "hole_density_of_states_mass_mₑ": 1.9, "effective_density_of_valence_states_at_300_K_per_cm3": 6.5e+19, "valence_top_at": "zone-boundary point k = (0.5, 0, 0.5)", "distance_to_the_next_valence_band_eV": 0.29}, "ground_state": {"method": "r²SCAN+rVV10", "program": "dft", "energy_above_hull_meV_per_atom": 0, "magnetic_order": "none"}, "run_times": {"this_property": ["r²SCAN+rVV10 single point with band energies, 2 runs (8 atoms, 64 k-points): 14 s (bands at 28 k-points) and 22 s (bands at 34 k-points) on 4 vCPUs (Intel Xeon).", "r²SCAN+rVV10 single point with band energies, 4 runs (8 atoms, 64 k-points): from 9 s to 28 s (both of those: bands at 320 k-points) on 16 vCPUs, summing to 81 s.", "BoltzTraP2, band interpolation and Boltzmann transport (8 atoms, 4 bands, 394 irreducible k-points): 16 s on 4 vCPUs (Intel Xeon).", "Together these used 25 vCPU-minutes."]}}